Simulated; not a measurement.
{"formula": "FrLiWO4", "space_group": "I-4", "property": "band gap", "method": {"name": "HSE06, without phonons or spin–orbit coupling, but for the values that name the coupling", "program": "dft"}, "notes": ["The remaining notes are on the crystal's structure and ground state.", "Nearly all the compounds of Fr from which the hull is built are copies of like elements' compounds, so a missing competing phase is likelier than usual."], "values": {"band_gap_eV": 5.92, "gap_type": "direct", "valence_top_at": "Γ", "conduction_bottom_at": "Γ", "least_direct_gap_eV": 5.92, "band_gap_with_spin_orbit_eV": 5.91}, "structure": {"cell": {"a": 5.974, "c": 8.388}, "sites": [["Fr", "2a", 0, 0, 0], ["Li", "2c", 0, 0.5, 0.25], ["W", "2b", 0, 0, 0.5], ["O", "8g", 0.0438, 0.2391, 0.3776]], "relaxed_in": "r²SCAN+U (U = 3 eV on W)", "starting_structure": "a guess, made by putting other elements into another crystal's structure, with its cell estimated from like compounds, by learned potentials and a fit to DFT's volumes"}, "ground_state": {"method": "r²SCAN+U", "program": "dft", "energy_above_hull_meV_per_atom": 0, "band_gap_eV": 4.96, "band_gap_with_spin_orbit_eV": 4.95, "magnetic_order": "none"}, "notes_on_the_results": {"notes": ["The gap with spin–orbit coupling is HSE06's, less the 0.01 eV that the coupling takes from the gap in r²SCAN on this structure."], "on_the_method": {"known_error": "In our tests on 35 oxides of early transition metals to which it gave over 4 eV, HSE06's gap was always wider than the measured one, mostly an edge of absorption, by 1.0 eV on average."}}, "run_times": {"this_property": ["HSE06 single point (7 atoms, 4×4×4 k-mesh): 11 s on 16 vCPUs (Intel Xeon).", "r²SCAN single point, 2 runs (7 atoms): 7 s (4×4×4 k-mesh) and 16 s (7×7×7 k-mesh) on 4 vCPUs (Intel Xeon).", "r²SCAN single point with band energies, 2 runs (7 atoms, 4×4×4 k-mesh): 7 s (bands at 3 k-points) and 14 s (bands at 75 k-points) on 4 vCPUs (Intel Xeon).", "r²SCAN+SOC single point with band energies (7 atoms, 4×4×4 k-mesh, with a search for the band edges over many further k-points): 30 s on 16 vCPUs (Intel Xeon).", "Together these used 14 vCPU-minutes.", "Of these, the runs added for a hybrid functional (methods run: HSE06) used 2.9 vCPU-minutes.", "Of these, the runs added for a study of the band edges with spin–orbit coupling (methods run: r²SCAN, r²SCAN+SOC) used 11 vCPU-minutes.", "A calculation may also rest on runs that weren't added for it."]}}